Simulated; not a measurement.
{"formula": "Ag6CoF12", "space_group": "R-3", "property": "surface energy and work function", "of": {"face": "(1 0 -1 1)", "termination": "2 F, with Ag at 0.15 Å beneath it as cut"}, "method": {"name": "r²SCAN on a slab", "program": "dft", "known_error": "In our r²SCAN tests on four faces of Fe and Ni, work functions were 0.25 to 1.0 eV too low, and Fe's mean surface energy matched measurement; other magnets' are untested."}, "notes": ["The slab was started in the crystal's magnetic order, and no other was tried at the face.", "The surface stress is rough: in our test on one face of a metal, it went from 0.8 to 1.9 N/m with the mesh and the thickness.", "The moments are sizes, for each element's outermost atoms, however deep those lie. Each is within a sphere whose radius is about 0.4 of its atom's shortest bond, so a change in that bond at the face changes the value by that alone.", "The slab's atoms weren't shaken in DFT, so any distortion that orders the orbitals at the face may have been missed. In our tests with a U on six faces whose ions have a choice of orbitals, shaking lowered two surface energies, by 12 and 23%.", "The slab is bare and stoichiometric. A learned potential (PET-OMat) chose its cut and starting positions, from which r²SCAN relaxed it. A reconstruction may have been missed, and no other thickness was tried.", "The remaining notes are on the crystal's structure and ground state.", "Without a U, r²SCAN can turn an insulating oxide or halide with moments into a metal.", "r²SCAN can give a metal moments that are too large, or that the real one lacks, and can choose the wrong order."], "caution": "Some of these results are doubtful; see the notes after them.", "structure": {"cell": {"a": 9.68, "c": 9.783}, "sites": [["Ag", "18f", 0.0475, 0.2601, 0.6579], ["Co", "3a", 0, 0, 0], ["F", "18f", 0.0315, 0.222, 0.3942], ["F", "18f", 0.0652, 0.1816, 0.8969]], "relaxed_in": "r²SCAN", "starting_structure": "a calculated one from the Alexandria database", "slab": {"atoms": 38, "thickness_A": 12.7, "surface_cell": {"a": 6.47, "b": 6.47, "gamma": 96.8}}}, "values": {"surface_energy_J_per_m2": 0.39, "work_function_eV": 6.29, "tensile_surface_stress_averaged_over_directions_N_per_m": -0.4, "outer_atoms_move_out_from_slab_middle_A": {"F": {"least": -0.34, "greatest": -0.02}}, "moment_within_spheres_of_topmost_atoms_μB": {"Ag": 0.31}, "their_moment_within_spheres_in_the_crystal_μB": {"Ag": 0.31}}, "ground_state": {"method": "r²SCAN", "program": "dft", "energy_above_hull_meV_per_atom": 1, "magnetic_order": "ferromagnetic", "kind_of_order_is_decided_in_this_method": false}, "notes_on_the_results": {"notes": ["The atoms of so soft a crystal can stay where the learned potential left them, with forces under the limit, so the outer atoms' moves are unsure.", "The cut breaks 14.4 Ag–F (2.32 to 2.49 Å) bonds per nm², besides 4.8 Ag–F (2.60 Å) contacts, for the two new faces together.", "In r²SCAN+U (U = 2.3 eV on Co) the crystal is a metal. Here it's relaxed and cut without the U, which our slabs keep only for closed shells, or for magnets with a clear gap. The slab's d or f electrons may still have settled in other orbitals than the crystal's, which isn't checked directly.", "The remaining notes are on the crystal's structure and ground state.", "The magnetic order is undecided, since the lowest states are too close to rank with confidence."]}, "run_times": {"this_property": ["The learned potential PET-OMat, first guess at the structure, which DFT may not use (19 atoms): 12 s on 4 vCPUs (Intel Xeon).", "The learned potential PET-OMat, screening and relaxations of candidate slabs, 4 runs: from 1.8 min (at most 96 atoms, 1 face) to 6.6 min (at most 96 atoms, 12 faces) on 16 vCPUs, summing to 14 min.", "r²SCAN relaxation in a fixed cell, 3 runs (spin-polarised, cell with vacuum): from 1.9 min (76 atoms, 16 k-points, 6 steps) to 7.1 min (57 atoms, 30 k-points, 9 steps) on 16 vCPUs (AMD EPYC), summing to 11 min.", "r²SCAN single point, 6 runs (spin-polarised): from 2.5 min (76 atoms, 36 k-points, cell with vacuum) to 8.0 min (57 atoms, 63 k-points, cell with vacuum) on 16 vCPUs, summing to 23 min.", "Together these used 13 vCPU-hours.", "These runs were for 3 cuts of its faces together."]}}